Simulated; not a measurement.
{"formula": "URuH6", "space_group": "R-3m", "property": "band gap", "method": {"name": "HSE06, without phonons or spin–orbit coupling", "program": "dft", "known_error": "We have no test on such magnets, and in our tests on four magnetic dioxides of actinides HSE06 missed the measured gap by 0.3 eV on average."}, "notes": ["The least direct gap is taken within one spin.", "HSE06's band edges were sought on its k-mesh, at points where the ground state's bands lie at or near their edges, and where its own levels pointed to a narrower gap. So a place that symmetry doesn't fix is usually taken from those bands, and is only rough.", "Spin–orbit coupling, which is left out, splits a partly filled f shell, and may change this gap markedly.", "Coordinates of k are in the reciprocal axes of the conventional cell.", "The remaining notes are on the crystal's structure and ground state.", "A partly filled 5f shell has several states in r²SCAN, and a calculation can end in one that is up to 0.1 eV per atom above the lowest, with another gap and another ranking of the magnetic orders.", "The ground state's moments on uranium are the spins alone, without the orbital moments that spin–orbit coupling brings. The real moments on uranium, and their order, may be quite different, or they may vanish.", "r²SCAN puts the filled 5f levels of uranium too high and the empty ones too low, so the real gap may be much wider than r²SCAN's.", "r²SCAN can choose the wrong magnetic order, or give one to a crystal that really has none."], "caution": "The crystal's structure or ground state is in some doubt; see the notes after the results.", "structure": {"cell": {"a": 4.409, "c": 11.478}, "sites": [["U", "3a", 0, 0, 0], ["Ru", "3b", 0, 0, 0.5], ["H", "18h", 0.1521, 0.8479, 0.2483]], "relaxed_in": "r²SCAN", "starting_structure": "a calculated one from the Alexandria database"}, "values": {"band_gap_eV": 2.26, "gap_type": "indirect", "valence_top_at": "zone-boundary point k = (0.5, 0, 0.5)", "conduction_bottom_at": "zone-boundary point k = (0, 0.5, 1)", "least_direct_gap_eV": 2.42, "least_direct_gap_at": "near k = (0.31, 0.31, 0.04)", "band_gap_with_spin_orbit_eV": null}, "ground_state": {"method": "r²SCAN", "program": "dft", "energy_above_hull_meV_per_atom": 2, "band_gap_eV": 0.42, "band_gap_with_spin_orbit_eV": 0.33, "magnetic_order": "ferromagnetic", "kind_of_order_is_decided_in_this_method": false}, "notes_on_the_results": {"notes": ["Both edges belong to the majority spin.", "HSE06 with spin–orbit coupling isn't set up here for magnets. The change that the coupling makes in r²SCAN would leave a gap of 2.17 eV, but what it does to this partly filled shell there needn't hold in HSE06.", "The remaining notes are on the crystal's structure and ground state.", "A distortion to a lower symmetry strains the crystal by up to 2.0% and shifts atoms by up to 0.05 Å, which is averaged out in the structure that is given."]}, "run_times": {"this_property": ["HSE06 single point with band energies, 2 runs (8 atoms, 5×5×5 k-mesh, bands at 8 k-points, spin-polarised): 4.2 to 5.7 min each on 16 vCPUs (Intel Xeon).", "PBEsol+U single point, 3 runs (8 atoms, 48 k-points, spin-polarised): 7 to 18 s each on 4 vCPUs (Intel Xeon), summing to 37 s.", "PBEsol+U search for the lowest filling of the orbitals (8 atoms, 48 k-points, spin-polarised, light settings): 70 s on 4 vCPUs (Intel Xeon).", "Together these used 2.8 vCPU-hours."]}}